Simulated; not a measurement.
{"formula": "Sc2FeRuRh4B2", "space_group": "P4/mbm", "property": "magnetic ground state among collinear orders", "method": {"name": "r²SCAN", "program": "dft", "known_error": "On metals of V to Ni other than oxides and halides in our tests, it told rightly whether a magnet has a net moment or is an antiferromagnet in 82 of 96, made strong magnets' net moments 14% too large on average, and gave moments to 13 of 22 that have no magnetic order. Its competing phases and elements may have used any of our builds. Put on one zero, their energies agreed within 0.13 meV per atom in nine of ten, but about one magnetic run in fifty ended in another state."}, "notes": ["The moments are spins alone, and a site's is that within a sphere whose radius is about 0.4 of its atom's shortest bond.", "The polarisation is averaged over about 0.1 eV.", "Moments that are too large can reverse the polarisation's sign, as they do in iron.", "In our tests r²SCAN made most magnetic metals' net moments too large, a few by over half. A weak moment can be several times too large, and even a large one may not be real."], "caution": "Some of these results are doubtful; see the notes after them.", "structure": {"cell": {"a": 9.3, "c": 3.015}, "sites": [["Sc", "4g", 0.1734, 0.6734, 0], ["Fe", "2a", 0, 0, 0], ["Ru", "2c", 0, 0.5, 0.5], ["Rh", "8j", 0.0723, 0.2141, 0.5], ["B", "4g", 0.3768, 0.8768, 0]], "relaxed_in": "r²SCAN", "starting_structure": "a calculated one from the Materials Project"}, "values": {"magnetic_order": "ferromagnetic", "kind_of_order_is_decided_in_this_method": true, "net_moment_μB_per_formula_unit": 4.34, "magnetisation_T": 0.39, "site_moments_μB": {"Sc": -0.07, "Fe": 3.44, "Ru": 0.04, "Rh": 0.31}, "spin_polarisation_at_fermi_level_percent": 60, "list_of_orders": [{"order": "parallel spins", "energy_meV_per_magnetic_atom": 0}, {"order": "spins opposed in none of the Fe–Fe pairs at 3.02 Å and half at 6.58 Å", "energy_meV_per_magnetic_atom": 35}, {"order": "spins opposed in none of the Fe–Fe pairs at 3.02 Å and all at 6.58 Å", "energy_meV_per_magnetic_atom": 53}, {"order": "spins opposed in half of the Fe–Fe pairs at 3.02 Å and none at 6.58 Å", "energy_meV_per_magnetic_atom": 138}, {"order": "spins opposed in all of the Fe–Fe pairs at 3.02 Å and none at 6.58 Å", "energy_meV_per_magnetic_atom": 164}]}, "measured": ["Measured on Sc2FeRuRh4B2 (phase not stated): saturation moment per atom 0.31 μB (4 K, at 2 T)."], "ground_state": {"method": "r²SCAN", "program": "dft", "energy_above_hull_meV_per_atom": 0}, "notes_on_the_results": {"notes": ["By their coarse meshes of k-points, the list's energies can be several meV off.", "This is the lowest state found from nine collinear starts. The list's distances and energies, per Fe, are from rougher runs with fewer k-points, on the structure relaxed from parallel spins. With the full k-points, and relaxed only where that promised a gain, the best other state lies 32 meV per Fe higher. The list leaves out further states, from +168 up."]}}